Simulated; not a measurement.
{"formula": "LiGaRh4O8", "space_group": "F-43m", "property": "lattice thermal conductivity", "of": {"temperature_K": 600}, "method": {"name": "the phonons' Boltzmann equation with three-phonon, four-phonon and isotope scattering, and wave-like tunnelling between branches, on forces from r²SCAN", "program": "The DFT code, phono3py 4.13 and FourPhonon 1.3, with our own scripts for the force constants", "known_error": "In our test of r²SCAN near 300 K on 44 crystals that are bonded in three dimensions, it lay typically 13% above single crystals' measured values and 50% above polycrystals', and one in ten was off by a factor of 2."}, "notes": ["The conductivity is a mean over directions, for the perfect lattice as it is at 0 K, whether or not that survives to this temperature.", "The force constants were fitted to the forces in 56 randomly displaced supercells, with Born charges found by perturbation theory with r²SCAN.", "The strongest bonds set the cubic forces' share, which says little of a loosely held atom.", "The carriers' medians are weighted by the heat that each mode carries, and that of the free path needn't be the product of the other two. These medians follow whichever modes still carry the heat, so more scattering can raise them.", "Branches are counted from the lowest at each wavevector.", "The phonons' mesh has 729 wavevectors, and a listed mode's share of the heat is that of all its equivalent wavevectors together. The modes nearest Γ also stand for the longer waves that the mesh misses, so their shares, and those of the lowest frequencies, depend on the mesh.", "Tunnelling between branches is in the conductivity, and is left out of the shares of the heat and of the medians.", "The crystal is taken as perfectly ordered, and any mixing of its elements on one kind of site, as in a solid solution, would usually lower the conductivity, and greatly if their masses differ widely.", "An element's sites are numbered in the order in which the structure lists them.", "Wavevectors q are in the reciprocal axes of the conventional cell.", "The remaining notes are on the crystal's structure and ground state.", "In our tests on compounds of Rh, Ir, Pd, Pt or Au with oxygen or a halogen, the gap in r²SCAN was typically 30 to 50% narrower than HSE06's, which may itself be too wide."], "values": {"conductivity_W_per_m_K": 22, "isotopically_pure_conductivity_W_per_m_K": 22, "conductivity_in_100_nm_grains_W_per_m_K": 11, "frequency_below_which_heat_is_carried_in_100_nm_grains_cm-1": {"50%": 100, "90%": 213}, "percent_of_heat_by_the_lowest_three_branches_in_100_nm_grains": 76, "lattice_thermal_diffusivity_mm2_per_s": 6.3, "isochoric_heat_capacity_MJ_per_m3_K": 3.5, "heat_carriers": {"median_free_path_nm": 82, "median_speed_km_per_s": 3.2, "median_lifetime_ps": 21, "percent_of_heat_capacity_that_carries_half_the_heat": 1.1}, "frequency_below_which_heat_is_carried_cm-1": {"50%": 75, "90%": 167}, "percent_of_heat_by_frequency_cm-1": {"0 to 25": 13, "25 to 50": 22, "50 to 75": 14, "75 to 100": 19, "100 to 125": 15, "125 to 150": 6, "150 to 175": 3, "175 to 200": 3, "200 to 225": 1, "over 225": 5}, "percent_of_heat_by_branch": {"1": 33, "2": 35, "3": 19, "4": 2, "5": 2, "6": 2, "7 to 42": 7}, "modes_that_carry_the_most_heat": [{"branch": 2, "at": "q = (1/9, 1/9, 1/9)", "equivalent_wavevectors": 8, "frequency_cm-1": 23, "speed_km_per_s": 3.1, "lifetime_ps": 270, "percent_of_heat": 6.4}, {"branch": 1, "at": "q = (1/9, 1/9, 1/9)", "equivalent_wavevectors": 8, "frequency_cm-1": 23, "speed_km_per_s": 3.1, "lifetime_ps": 270, "percent_of_heat": 6.4}, {"branch": 3, "at": "q = (1/9, 1/9, 1/9)", "equivalent_wavevectors": 8, "frequency_cm-1": 47, "speed_km_per_s": 6.1, "lifetime_ps": 40, "percent_of_heat": 3.7}, {"branch": 3, "at": "q = (1/3, 1/9, 1/9)", "equivalent_wavevectors": 24, "frequency_cm-1": 88, "speed_km_per_s": 5.8, "lifetime_ps": 18, "percent_of_heat": 3.2}, {"branch": 1, "at": "q = (2/9, 0, 0)", "equivalent_wavevectors": 6, "frequency_cm-1": 27, "speed_km_per_s": 3.2, "lifetime_ps": 180, "percent_of_heat": 3.1}, {"branch": 2, "at": "q = (2/9, 0, 0)", "equivalent_wavevectors": 6, "frequency_cm-1": 27, "speed_km_per_s": 3.2, "lifetime_ps": 180, "percent_of_heat": 3.1}, {"branch": 2, "at": "q = (1/3, 1/9, 1/9)", "equivalent_wavevectors": 24, "frequency_cm-1": 46, "speed_km_per_s": 3.4, "lifetime_ps": 45, "percent_of_heat": 2.8}, {"branch": 2, "at": "q = (2/9, 2/9, 0)", "equivalent_wavevectors": 12, "frequency_cm-1": 39, "speed_km_per_s": 3.4, "lifetime_ps": 86, "percent_of_heat": 2.7}], "heat_capacity_weighted_anharmonic_linewidth_percent_of_frequency": 1.6, "cubic_forces_at_classical_thermal_displacements_percent_of_harmonic": 21, "four_phonon_percent_of_heat_carrying_phonons_scattering": 6, "tunnelling_percent_of_conductivity": 2}, "structure": {"cell": {"a": 8.472}, "sites": [["Li", "4a", 0, 0, 0], ["Ga", "4c", 0.25, 0.25, 0.25], ["Rh", "16e", 0.6269, 0.6269, 0.6269], ["O", "16e", 0.3792, 0.3792, 0.3792], ["O", "16e", 0.8637, 0.8637, 0.8637]], "relaxed_in": "r²SCAN", "starting_structure": "a calculated one from the Materials Cloud three-dimensional crystals database, as copied in the data set Massive Atomic Diversity"}, "ground_state": {"method": "r²SCAN", "program": "dft", "energy_above_hull_meV_per_atom": 11, "magnetic_order": "none"}, "notes_on_the_results": {"notes": ["The conductivity would be 7% higher without four-phonon scattering, and unchanged in the relaxation-time approximation.", "Our own correction for the longest sound waves, which phono3py's mesh samples poorly, gives 12% of the conductivity.", "The grains' walls are taken to scatter every phonon. The conductivity in grains includes 0.38 W/(m K) of tunnelling, which was calculated again with the walls' scattering added to the modes' widths.", "By the fitted force constants, the lowest optical mode at Γ is 177 cm⁻¹, with 88% of its kinetic energy on Rh and 12% on O; and the lowest mode of the waves that double the cell, at L, is 96 cm⁻¹, moving the atoms mostly across the wavevector, with 71% of its kinetic energy on Rh and 21% on O (11% on O2). A mode can be low because its atoms are heavy, so these shares needn't show which atom is held most loosely.", "A separate calculation of its harmonic spectrum, by frozen waves, found no imaginary mode at its own wavevectors."]}, "run_times": {"this_property": ["Drawing of randomly displaced supercells: 1 s on 4 vCPUs (AMD EPYC).", "r²SCAN single point, 52 runs: from 7 s (70 atoms, 2×2×2 k-mesh) to 27 s (70 atoms, 3×3×3 k-mesh) on 16 vCPUs (AMD EPYC), summing to 11 min.", "r²SCAN single point, 8 runs (42 atoms, 12 k-points): 22 to 26 s each on 4 vCPUs (AMD EPYC), summing to 3.1 min.", "r²SCAN DFPT permittivity and Born charges with their ground state (14 atoms, 6×6×6 k-mesh, further k-points of its own for the field's response): 20 s on 16 vCPUs (AMD EPYC).", "phono3py and FourPhonon, phonon Boltzmann transport with three-phonon scattering and randomly sampled four-phonon processes, after a fit of force constants to given forces (14 atoms, 729 three-phonon q-points): 1.8 min on 16 vCPUs (AMD EPYC).", "Together these used 3.6 vCPU-hours."]}}